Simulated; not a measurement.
{"fragment": "AlF3", "formula": "AlF3", "face": "Al₃Ta(110)", "about": "Part of a network of reactions for the thermal atomic layer deposition of Al3Ta on itself. The slab was cut from the crystal at rev-vdW-DF2's lattice (a = 3.846, c = 8.550 Å), and is 8.1 Å thick, with its lowest 57% of atoms held and Al outermost. In rev-vdW-DF2 it had the lowest surface energy of 23 endings of 9 low-index faces that aren't polar, each in its smallest cell, at chemical potentials midway between those of the film's equilibria with its two neighbouring solids. In rev-vdW-DF2's tests of this slab with Cl, CO and an adatom, a finer k-mesh than the energies' moved an energy of adsorption by up to 0.01 eV (0.7%), a wider cell (where the site was the same) by 0.01 eV (0.6%), and more held layers by 0.04 eV (2.3%), where the percentages are of those energies' mean size.", "method": "Plane-wave PAW DFT. rev-vdW-DF2 made the structures and vibrations, from starts that learned potentials proposed, and r²SCAN+rVV10, optB88-vdW and RPBE are single points on those structures. optB88-vdW is close kin to rev-vdW-DF2, so their agreement shows little, and RPBE has no dispersion, so it binds large fragments too weakly. A star marks what is adsorbed. Each fragment is alone in its cell on a clean face, where a film that grows is crowded and rough. Energies are electronic, with no zero-point energy unless they say so. The slab is Al66Ta18, with its lowest 48 atoms held, in a cell of 1.40 nm² by 25 Å, with a dipole correction. Its k-mesh is 2×2 shifted for structures and 3×3 for energies, which are extrapolated from a Gaussian smearing of 0.2 eV. Each energy had a search for lower electronic states. rev-vdW-DF2's also tested for a magnet, and the other methods have spin only where it found one. Free molecules and solids were relaxed in rev-vdW-DF2 too, in cells and meshes of their own, and each method has one cutoff for them and the slab. Atoms count as bonded within 1.22 times the sum of their covalent radii plus 0.1 Å, and hollows of different stacking aren't told apart. Wavenumbers are with the slab held still, so by the reduced mass the stretch of a bond to one of its atoms is too low, by up to about half where that atom is much the lighter.", "search": "The learned potential PET-MAD relaxed 112 starts, which were made by docking it at random sites. It then tried 64 changes to the lowest. Another learned potential relaxed 144 more starts. DFT relaxed 3 of the proposed structures.", "known_errors": ["Against 9 binding energies of H, O and small molecules on Ru, Rh and Ir, derived from measurements, the mean absolute error was 0.33 eV (29% of the mean size) in rev-vdW-DF2, 0.49 (43%) in r²SCAN+rVV10, 0.33 (29%) in optB88-vdW and 0.29 (25%) in RPBE. In rev-vdW-DF2, all of them were too strong. RPBE's error is mostly that of NH₃ and two alkanes, which it binds too weakly or not at all. In rev-vdW-DF2, 7 differences between them of over 0.2 eV (0.61 on average) were 25% off, and 100% had the right sign. So rev-vdW-DF2 missed our pass mark (0.2 eV and 25%, with differences under 50% off and 85% right in sign). Trends between faces are barely tested. No measured case had a halogen, a precursor or a large ligand, or was on Mo or a compound.", "In all 26 whole reactions that were checked against tabulated enthalpies (of metal halides, carbonyls and RuO₄), all four methods put the way from the gaseous precursor to the film too far uphill, by a mean 1.6 to 1.9 eV a molecule (47% to 57% of the mean size). Their spread doesn't show this error, and how it's shared among the steps is unknown.", "A random 75 early fragments were searched again, about three times as hard and from another seed. In rev-vdW-DF2 that found a state over 0.1 eV lower (3% of a mean formation energy) in 6 of them, by at most 0.8 eV. The larger ones among them had had about 50 to 65 starts on PET-MAD, where later ones have 112."], "first_starts_that_became_something_else_on_PET-MAD": {"AlF2* + F*": 2}, "adsorption_energy_eV": {"reaction": "AlF3(g) → AlF3*", "rev-vdW-DF2": -2.39, "r²SCAN+rVV10": -2.69, "optB88-vdW": -2.41, "RPBE": -1.81, "range": "0.88 eV, 38% of their mean size (0.30 eV without RPBE)", "signs": "agree"}, "formation_energy_eV": {"reaction": "Al(solid) + 3 HF(g) → AlF3* + 1.5 H2(g)", "rev-vdW-DF2": -6.11, "r²SCAN+rVV10": -6.48, "optB88-vdW": -6.48, "RPBE": -5.32, "range": "1.16 eV, 19% of their mean size (0.37 eV without RPBE)", "signs": "agree"}, "desorption": {"about": "Whole, by detailed balance with an ideal gas, assuming that every collision sticks with no barrier, on 15 sites a nm². It may react sooner. The adsorbate's atoms vibrate harmonically on a rigid slab, with imaginary modes and those under 50 cm⁻¹ raised to that, which understates the entropy of what is loosely bound.", "°C": [200, 300, 400], "rev-vdW-DF2_zero_point_change_on_adsorbing_eV": 0.01, "free_energy_of_adsorption_at_10_Pa_eV": {"rev-vdW-DF2": [-1.12, -0.86, -0.61], "r²SCAN+rVV10": [-1.41, -1.16, -0.91], "optB88-vdW": [-1.14, -0.88, -0.63], "RPBE": [-0.54, -0.28, -0.03]}, "log10_rate_constant_per_s": {"rev-vdW-DF2": [-8.0, -3.7, -0.7], "r²SCAN+rVV10": [-11.1, -6.3, -2.9], "optB88-vdW": [-8.2, -3.9, -0.9], "RPBE": [-1.8, 1.4, 3.6], "range": [9.3, 7.7, 6.5], "range_without_RPBE": [3.1, 2.6, 2.2]}}, "in_rev-vdW-DF2": {"bonded": "Al to 4 Al and 1 Ta; F to 1 Al (×2)", "bonds_to_the_slab_Å": {"Al1–Ta(s)": [2.75], "Al1–Al(s)": [2.82, 2.83, 3.1, 3.1], "F2–Al(s)": [1.91], "F3–Al(s)": [1.91]}, "own_bonds_Å": {"Al1–F2": 1.83, "Al1–F3": 1.83, "Al1–F4": 1.68}, "bader_charge_e": -0.92, "bader_charges_e": {"Al1": 1.88, "F2": -0.96, "F3": -0.96, "F4": -0.88}, "work_function_eV": {"clean": 4.01, "with_it": 4.52}, "d_band_centre_of_the_bonded_atoms_when_clean_eV": 0.47, "largest_move_of_a_slab_atom_Å": 0.12, "wavenumbers_cm-1": "86 89 120 133 197 217 223 301 368 470 505 774", "poses_and_their_eV_above_it_on_the_structures_mesh": [["Al to 4 Al and 1 Ta; F to 1 Al (×2)", 0.0], ["Al to 2 Al and 1 Ta; F to 1 Al (×2)", 0.03]], "structure_Å": "Al1 0.00 0.00 1.50; F2 -1.07 -1.43 1.88; F3 -1.07 1.44 1.88; F4 1.16 0.00 2.70; Ta(s) 0.23 0.00 -1.24; Al(s) 1.61 -2.14 -0.06; Al(s) -1.19 2.15 0.11; Al(s) -1.20 -2.15 0.11; Al(s) 1.61 2.14 -0.06"}, "run_times": ["a search for a fragment's poses with the learned potential PET-MAD (88 atoms): 773 s on 16 vCPUs (Intel Xeon).", "relaxations with a learned potential, and not DFT (88 atoms): 22 s on one shared H100.", "rev-vdW-DF2 relaxation of a slab, 4 runs (84 to 88 atoms): 35 to 107 s each on 16 vCPUs (AMD EPYC).", "rev-vdW-DF2 single point on a slab, with a search for lower electronic states, 4 runs (84 to 88 atoms): 18 to 439 s each on 16 vCPUs (AMD EPYC, Intel Xeon).", "r²SCAN+rVV10 single point on a slab, with a search for lower electronic states, 2 runs (84 to 88 atoms): 124 to 126 s each on 16 vCPUs (AMD EPYC).", "optB88-vdW single point on a slab, with a search for lower electronic states, 2 runs (84 to 88 atoms): 29 to 36 s each on 16 vCPUs (AMD EPYC).", "RPBE single point on a slab, with a search for lower electronic states, 2 runs (84 to 88 atoms): 28 to 35 s each on 16 vCPUs (AMD EPYC).", "rev-vdW-DF2 force constants of an adsorbate by finite differences in the DFT code (88 atoms): 324 s on 16 vCPUs (AMD EPYC)."]}